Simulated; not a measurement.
{"formula": "Ba8PdPt2Au", "space_group": "P2/m", "property": "Bader charges", "method": {"name": "r²SCAN, with Bader's analysis of the density", "program": "our DFT code", "known_error": "In our tests on over 100 crystals, our DFT code's and VASP's mean charges of an element differed by 0.01 e in the median, and by about 0.3 e at most, in perchlorates, where our DFT code's match a calculation with all the electrons."}, "notes": ["A Bader charge is not an oxidation state: in a salt it's usually smaller, and in an alloy it also counts how the atoms share the space.", "Our own script averages the atoms' charges, and gives any maximum of the density on a bond between two like atoms of a non-metal or metalloid to those atoms.", "Electrons between the atoms, as in an electride, count as an atom's unless the density has a maximum there.", "The values leave out spin–orbit coupling."], "values": {"mean_charges_e": {"Ba": 0.92, "Pd": -1.79, "Pt": -1.94, "Au": -1.72}, "mean_basin_volumes_Å3": {"Ba": 42.7, "Pd": 49.2, "Pt": 49.5, "Au": 54.1}}, "structure": {"cell": {"a": 7.567, "b": 9.412, "c": 7.637, "beta": 90.47}, "sites": [["Ba", "2m", 0.2908, 0, 0.6891], ["Ba", "2n", 0.2978, 0.5, 0.6816], ["Ba", "4o", 0.2163, 0.2438, 0.1954], ["Pd", "1a", 0, 0, 0], ["Pt", "2l", 0.5, 0.2482, 0.5], ["Au", "1b", 0, 0.5, 0]], "relaxed_in": "r²SCAN", "starting_structure": "a calculated one from the Alexandria database"}, "ground_state": {"method": "r²SCAN", "program": "our DFT code", "energy_above_hull_meV_per_atom": 0, "magnetic_order": "none"}, "run_times": {"this_property": ["Our DFT code, r²SCAN single point with Bader charges (12 atoms, 160 k-points): 25 s on 16 vCPUs (AMD EPYC)."]}}